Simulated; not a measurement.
{"formula": "K2Ni(CO3)2·4H2O", "space_group": "P2_1/c", "property": "orbital make-up of the electronic states", "method": {"name": "r²SCAN+U+rVV10 (U = 2.4 eV on Ni), with Löwdin's projections of the states", "program": "our DFT code", "known_error": "In our tests on eleven compounds of Cr to Ni, VASP's U, which acts on other orbitals than our DFT code's, gave the d states 1 to 9 points more of the valence edge, in one made the lowest empty state another band's, and moved the d states' centre up by up to 0.4 eV and the anion's p down by up to 0.6 in the five where those were compared, while another choice of orbitals often changes a share by 10 to 60% of itself."}, "notes": ["Our DFT code projects the states on free atoms' orbitals, made orthogonal by Löwdin's method, and our own script averages over energy, so counts and shares are approximate.", "A shell's centre is the mean energy of the middle 80% of its filled states, over all its element's atoms, and its marks are the means around their 10% and 90% points. Its count includes its share of the bonds, so a formally empty shell has one too.", "What a shell has below the lowest energy that is counted, as in the 2s bands of N, O and F, is left out, so its count can be short.", "Energies are from the valence-band top, and states are counted down to −12 eV, or −17 for K 3p. A shell may have gaps between its marks, so its centre is a mean and needn't be a level. Weight in a distant band can pull a mark far out, and the centre too.", "The U lowers the filled states of the shell that it acts on and raises the empty ones, so these figures depend on its size.", "The shares of the highest filled and the lowest empty state are means over any states that are degenerate with them. Those within 0.3 eV can differ, since a flatter band nearby can outweigh that state.", "The rest of the states lies in shells that aren't named, such as most elements' outer s, or in no orbital, as between the atoms. Most metals' empty p shells aren't projected on, so their neighbours' counts and shares take in part of that weight.", "The remaining notes are on the crystal's structure and ground state.", "In our tests on oxides of divalent Mn or Ni, the gap in r²SCAN with a U was mostly too narrow, by up to 1.8 eV.", "r²SCAN+U+rVV10 can choose the wrong magnetic order, or give one to a crystal that really has none."], "caution": "The crystal's structure or ground state is in some doubt; see the notes after the results.", "values": {"filled_shells": {"K 3p": {"electrons_per_atom": 6.0, "centre_eV": -11.74, "lower_mark_eV": -11.8, "upper_mark_eV": -11.7}, "Ni 3d": {"electrons_per_atom": 8.2, "centre_eV": -2.35, "lower_mark_eV": -5.2, "upper_mark_eV": -0.9}, "H 1s": {"electrons_per_atom": 0.4, "centre_eV": -7.59, "lower_mark_eV": -8.9, "upper_mark_eV": -4.4}, "C 2p": {"electrons_per_atom": 1.4, "centre_eV": -5.94, "lower_mark_eV": -7.3, "upper_mark_eV": -5.1}, "O 2p": {"electrons_per_atom": 4.9, "centre_eV": -3.75, "lower_mark_eV": -7.9, "upper_mark_eV": -1.0}}, "shares_within_0.3_eV_of_the_valence_band_top_percent": {"O 2p": 83, "Ni 3d": 14, "the rest": 2}, "shares_within_0.3_eV_of_the_conduction_band_bottom_percent": {"Ni 3d": 85, "O 2p": 10, "H 1s": 1, "the rest": 4}, "shares_of_the_highest_filled_state_percent": {"O 2p": 84, "Ni 3d": 14, "the rest": 2}, "shares_of_the_lowest_empty_state_percent": {"Ni 3d": 86, "O 2p": 8, "H 1s": 1, "C 2p": 1, "the rest": 4}, "other_spins_edge_below_the_valence_band_top_eV": 0.41, "other_spins_edge_above_the_conduction_band_bottom_eV": 0.58, "top_and_bottom_have_opposite_spins": true}, "structure": {"cell": {"a": 6.586, "b": 6.122, "c": 12.02, "beta": 112.05}, "sites": [["K", "4e", 0.2329, 0.1367, 0.3156], ["Ni", "2a", 0, 0, 0], ["H", "4e", 0.1917, 0.654, 0.3602], ["H", "4e", 0.2032, 0.696, 0.9736], ["H", "4e", 0.3074, 0.1873, 0.5703], ["H", "4e", 0.429, 0.0905, 0.108], ["C", "4e", 0.2563, 0.6442, 0.1723], ["O", "4e", 0.101, 0.7224, 0.4012], ["O", "4e", 0.1212, 0.6948, 0.6493], ["O", "4e", 0.301, 0.1568, 0.0454], ["O", "4e", 0.3179, 0.5499, 0.2751], ["O", "4e", 0.3298, 0.5757, 0.0927]], "relaxed_in": "r²SCAN+U+rVV10 (U = 2.4 eV on Ni)", "starting_structure": "a measured one from the Crystallography Open Database"}, "ground_state": {"method": "r²SCAN+U+rVV10", "program": "our DFT code", "energy_above_hull_meV_per_atom": 0, "magnetic_order": "ferromagnetic", "kind_of_order_is_decided_in_this_method": false}, "notes_on_the_results": {"notes": ["The highest energy at which K 3p holds most of the states is −11.66 eV, and the next band begins 2.55 eV above that.", "The remaining notes are on the crystal's structure and ground state.", "The magnetic order is undecided, since the lowest states are too close to rank with confidence."]}, "run_times": {"this_property": ["Our DFT code, r²SCAN+U+rVV10 single point with density of states (46 atoms, 48 k-points, 405-point k-mesh for the density of states, spin-polarised): 2.2 min on 16 vCPUs (AMD EPYC)."]}}